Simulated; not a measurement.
{"formula": "BaCa(HPO4)2", "space_group": "P2_1/c", "property": "effective masses", "method": {"name": "r²SCAN without spin–orbit coupling or phonons, as the bare bands' conductivity masses, averaged over each edge's carriers at 300 K", "program": "The DFT code and BoltzTraP2 26.3.1", "known_error": "We have no test on bands as narrow as its holes', whose masses depend strongly on the functional, and whose real carriers often hop as small polarons, while in our tests the electrons' masses of 12 semiconductors were 8% off HSE06's."}, "notes": ["A carrier's mass is the harmonic mean over directions.", "The distance to the next band is the least at one k-point, among the states within 0.1 eV of the edge.", "A density-of-states mass gives the effective density of states at 300 K, and can lie under the conductivity mass where a band isn't parabolic.", "The remaining notes are on the crystal's structure and ground state.", "The gap in r²SCAN is typically 20 to 30% too narrow, by our tests."], "structure": {"cell": {"a": 9.855, "b": 7.931, "c": 9.538, "beta": 115.64}, "sites": [["Ba", "4e", 0.2251, 0.1435, 0.0528], ["Ca", "4e", 0.2755, 0.6414, 0.2117], ["H", "4e", 0.0496, 0.6644, 0.3407], ["H", "4e", 0.4912, -0.0275, 0.3745], ["P", "4e", 0.0729, 0.5655, 0.836], ["P", "4e", 0.4988, 0.7395, 0.5751], ["O", "4e", 0.0264, 0.7345, 0.8951], ["O", "4e", 0.0766, 0.5287, 0.2561], ["O", "4e", 0.1412, 0.6095, 0.7245], ["O", "4e", 0.1779, 0.0284, 0.481], ["O", "4e", 0.3509, 0.6627, 0.557], ["O", "4e", 0.3611, 0.1377, 0.8271], ["O", "4e", 0.4859, 0.0892, 0.3283], ["O", "4e", 0.4941, 0.7159, 0.9167]], "relaxed_in": "r²SCAN", "starting_structure": "a measured one from the Crystallography Open Database"}, "values": {"electron_mass_mₑ": 0.52, "electron_masses_by_direction_mₑ": {"at 8° from the normal to the ab plane": 0.49, "along b": 0.53, "at 8° from a": 0.54}, "electron_density_of_states_mass_mₑ": 0.51, "effective_density_of_conduction_states_at_300_K_per_cm3": 9.2e+18, "conduction_bottom_at": "Γ", "distance_to_the_next_conduction_band_eV": 0.72, "hole_mass_mₑ": 12, "hole_masses_by_direction_mₑ": {"along c": 8.2, "along b": 9.4, "normal to the bc plane": 41}, "hole_density_of_states_mass_mₑ": 8.5, "effective_density_of_valence_states_at_300_K_per_cm3": 6.2e+20, "valence_top_at": "Γ", "distance_to_the_next_valence_band_eV": 0.0}, "ground_state": {"method": "r²SCAN", "program": "dft", "energy_above_hull_meV_per_atom": 0, "magnetic_order": "none"}, "run_times": {"this_property": ["r²SCAN single point with band energies, 5 runs (56 atoms, 16 k-points): from 29 s (bands at 32 k-points) to 2.1 min (bands at 320 k-points) on 16 vCPUs (AMD EPYC), summing to 7.5 min.", "BoltzTraP2, band interpolation and Boltzmann transport (56 atoms, 11 bands, 362 irreducible k-points): 5 s on 4 vCPUs (AMD EPYC).", "Together these used 2.0 vCPU-hours."]}}